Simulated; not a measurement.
{"formula": "Ta2NbRu", "space_group": "P4/mmm", "property": "relaxed structure and formation energy", "method": {"name": "r²SCAN", "program": "dft", "known_error": "On alloys and other crystals with few anions or none in our tests, it missed measured formation enthalpies by 0.05 eV per atom and volumes by 1.5% on average. Its competing phases and elements may have used any of our builds. Put on one zero, their energies agreed within 0.13 meV per atom in nine of ten, but about one magnetic run in fifty ended in another state."}, "notes": ["A learned potential took the relaxation's first steps, and DFT finished it. No distortion of lower symmetry was looked for, except any that an order of spins or orbitals brings, so the crystal may be unstable against one.", "The values with spin–orbit coupling rest on a further run, with no atom moved. All the others leave it out.", "The hull is built from a list of measured and predicted phases of these elements, in the same method. Most of those were relaxed by a learned potential and then loosely by DFT, which in a few left the potential's cell as it was.", "In our tests the cohesive energies of 22 transition metals missed by 0.4 eV per atom on average, and a compound carries its elements' errors in proportion.", "The states at the Fermi level are averaged over about 0.1 eV.", "The formation energy is relative to bcc Ta, bcc Nb and hcp Ru."], "values": {"formation_energy_eV_per_atom": -0.297, "energy_above_hull_meV_per_atom": 16, "cohesive_energy_eV_per_atom": 7.46, "band_gap_eV": 0.0, "states_at_fermi_level_per_eV_per_atom": 0.4, "unenhanced_sommerfeld_coefficient_mJ_per_K2_per_mol_of_atoms": 0.95, "density_g_per_cm3": 13.73, "volume_Å3_per_atom": 16.8, "magnetic_order": "none", "formation_energy_with_spin_orbit_eV_per_atom": -0.305, "band_gap_with_spin_orbit_eV": 0.0, "states_at_fermi_level_with_spin_orbit_per_eV_per_atom": 0.41, "dimensions_of_bonding": 3, "is_polar": false, "nearest_neighbours_Å": {"Ta–Ru": 2.77, "Ta–Nb": 2.82}, "neighbours": {"Ta": "4 Ru at 2.77 Å, 4 Nb at 2.82 Å and 6 Ta (1 at 3.18, 4 at 3.21 and 1 at 3.35 Å)", "Nb": "8 Ta at 2.82 Å, 4 Nb at 3.21 Å and 2 Ru at 3.26 Å", "Ru": "8 Ta at 2.77 Å, 4 Ru at 3.21 Å and 2 Nb at 3.26 Å"}, "lowest_mixture_of_other_formulas": [{"formula": "Ta2Nb2Ru", "space_group": "I4/mmm", "share_of_atoms": 0.5, "formation_energy_eV_per_atom": -0.254, "structure_is_from": "Alexandria"}, {"formula": "Ta3NbRu2", "space_group": "Cmmm", "share_of_atoms": 0.3, "formation_energy_eV_per_atom": -0.365, "structure_is_from": "Alexandria"}, {"formula": "Ta3Ru", "space_group": "P4/mmm", "share_of_atoms": 0.2, "formation_energy_eV_per_atom": -0.313, "structure_is_from": "Alexandria"}], "energy_above_that_mixture_meV_per_atom": 2}, "structure": {"cell": {"a": 3.209, "c": 6.529}, "sites": [["Ta", "2g", 0, 0, 0.2563], ["Nb", "1c", 0.5, 0.5, 0], ["Ru", "1d", 0.5, 0.5, 0.5]], "relaxed_in": "r²SCAN", "before_relaxation": {"source": "a calculated one from the Open Quantum Materials Database", "space_group": "P4/mmm", "cell": {"a": 3.228, "c": 6.537}, "sites": [["Ta", "2g", 0, 0, 0.256], ["Nb", "1c", 0.5, 0.5, 0], ["Ru", "1d", 0.5, 0.5, 0.5]]}}, "notes_on_the_results": {"notes": ["The crystal lies 16 meV per atom above another structure of this formula, one from OQMD in space group P4/mmm too but with its atoms arranged differently. That structure has a formation energy of −0.313 eV per atom and 16.7 Å³ per atom, and is listed with 4 atoms in its primitive cell. On its own mesh of k-points, that structure's gap is zero in r²SCAN.", "No lower state came from starting with parallel or opposed spins."]}, "run_times": {"relaxation_and_ground_state": ["The learned potential PET-MAD, first guess at the structure, which DFT may not use (4 atoms): 11 s on 4 vCPUs (AMD EPYC).", "r²SCAN single point, 10 runs: from 5 s (4 atoms, 486 k-points, light settings) to 14 s (8 atoms, 256 k-points, spin-polarised, light settings) on 4 vCPUs (AMD EPYC), summing to 89 s.", "r²SCAN relaxation (4 atoms, 512 k-points, 5 steps): 11 s on 4 vCPUs (AMD EPYC).", "r²SCAN relaxation (4 atoms, 3,150 k-points, 5 steps): 10 s on 16 vCPUs (AMD EPYC).", "r²SCAN single point with band energies (4 atoms, 648 k-points, bands at 277 k-points): 7 s on 4 vCPUs (AMD EPYC).", "r²SCAN single point with density of states (4 atoms, 1,944 k-points): 14 s on 4 vCPUs (AMD EPYC).", "r²SCAN+SOC single point with density of states (4 atoms, 1,944 k-points): 12 s on 16 vCPUs (AMD EPYC).", "Together these used 15 vCPU-minutes."]}}